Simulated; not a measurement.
{"title": "The residual resistivity of Mo3Al (A15) with a long-range order of 0.75", "composition, at.%": {"Al": 25.0, "Mo": 75.0}, "the perfect crystal": "Mo3Al (A15), Pm-3n (223)", "series": ["The residual resistivity of Mo3Al (A15) as it loses its order", "The residual resistivity of aluminides with a long-range order of about 0.75"], "method": "The Kubo–Greenwood formula, summed by our own script on the levels and velocities of plane-wave PAW DFT in VASP 6.6.1, in r²SCAN, PBEsol and LDA, all on structures that PBEsol relaxed at 400 eV on 2×2×2 k-points. Each method has one self-consistent run on each cell, on 8 other inequivalent k-points, at 400 eV, with a Gaussian smearing of 0.1 eV and the PBE PAW datasets Al and Mo. The runs have no spin, and no moments were tried. A periodic cell conducts perfectly by itself, so each one's conductivity, as a mean over directions, was summed with an added scattering rate η of 0.1 to 0.5 eV (a Lorentzian's half width), and fitted to 1/(ρ + aη) + cη. The result is the cells' mean ρ, and the extrapolation is our own. The atoms are at rest, so it leaves out phonons, as well as grain boundaries, surfaces, spin–orbit coupling and localisation beyond the cell.", "structures found by": "Three supercells of different shapes each had 48 Al and 144 Mo sites. In each, 9 random atoms of each element swapped places. The long-range order is 1 less the shares of each element's sites that hold the other, so that 0 is random. Each cell was shaken and relaxed on the learned potential PET-MAD, and PBEsol then relaxed its atoms and its cell. The disorder is frozen in, and wasn't annealed. We didn't calculate whether the crystal would hold so much, or would hold it in this form, so a real film may instead have other defects, clusters or a second phase.", "our tests": "We compared about 680 of our results with about 3 defects for each 100 sites, in PBEsol, with the dilute limit by another method and program, which they needn't match exactly. In hosts with ample carriers, about 530 defects with no spin gave a median of 0.99 times that limit, with four fifths between 0.78 and 1.22 times, and all between 0.3 and 2.5. Another 70 weak scatterers, whose limit is under 5 µΩ·cm, gave 0.8 to 2.3 times, and 34 that were run with spin 0.2 to 1.9. In semimetals and other hosts with few carriers, 46 gave 0.1 to 3.3 times. That leaves out the cases that we call unresolved and ten whose guests lay in another place, and no larger amount was compared. The functionals share these errors, so their spread is no bound on them.", "lab check": "This method narrowly passed its lab check on crystals. r²SCAN (or PBEsol, for three with moments) was off by a factor of 1.32 on average, where our limit for passing is 1.35, against the measured residual resistivities of 21 crystals with 2 to 26% of vacancies or solutes. It gave 0.6 to 1.3 times the measured value, but 3.5 times for one nitride whose perfect crystal is unstable. It put in the right order all ten pairs that differ only in amount, and whose measured values differ by over 20%. None had interstitials or exchanged atoms, and none was of NiAl, TiN, Ru, Mo, Rh or Ir.", "results": {"r²SCAN": {"the residual resistivity, in µΩ·cm": 118, "the same from each cell alone, µΩ·cm": [120, 117, 117], "the same from η of 0.2 to 0.6 eV, µΩ·cm": 118, "the same for the perfect crystal, which should give zero, µΩ·cm": 5.1, "states at the Fermi level, per eV and atom": 0.53, "the perfect crystal's states there": 0.4, "energy over the perfect crystal, eV per atom": 0.112}, "PBEsol": {"the residual resistivity, in µΩ·cm": 116, "the same from each cell alone, µΩ·cm": [117, 115, 117], "the same from η of 0.2 to 0.6 eV, µΩ·cm": 117, "the same for the perfect crystal, which should give zero, µΩ·cm": 6.0, "states at the Fermi level, per eV and atom": 0.57, "the perfect crystal's states there": 0.4, "energy over the perfect crystal, eV per atom": 0.108}, "LDA": {"the residual resistivity, in µΩ·cm": 116, "the same from each cell alone, µΩ·cm": [117, 114, 116], "the same from η of 0.2 to 0.6 eV, µΩ·cm": 116, "the same for the perfect crystal, which should give zero, µΩ·cm": 6.0, "states at the Fermi level, per eV and atom": 0.57, "the perfect crystal's states there": 0.4, "energy over the perfect crystal, eV per atom": 0.112}}, "the methods' range, as % of their mean": 2, "the relaxed cells, in PBEsol": {"density, g/cm³": 8.74, "the perfect crystal's density, g/cm³": 8.84, "swelling over the perfect crystal with as many sites, % by volume (unsure by 0.5 points or more)": 1.1, "the largest principal strain of any cell against the perfect crystal, at equal volumes, % (unsure by up to 2 points)": 0.1, "rms move of the atoms from their sites, Å": 0.03, "shortest and typical distance from an atom of the first element to the nearest of the second, Å": {"Al–Al": [2.51, 2.75], "Al–Mo": [2.48, 2.73], "Mo–Mo": [2.35, 2.45]}}, "the first cell": {"vectors, Å": [[0.003, -9.865, -9.853], [-0.005, -9.856, 9.845], [-14.782, -0.002, 0.006]], "atoms, Å": [["Al", -9.87, -14.8, 0.0], ["Al", -9.87, -9.84, -4.93], ["Al", -7.4, -7.39, -2.47], ["Al", -6.19, -9.84, -2.5], ["Al", -7.38, -7.39, 2.47], ["Al", -9.86, -9.87, 4.93], ["Al", -7.4, -17.27, -2.44], ["Al", -9.87, -4.94, -4.93], ["Al", -7.39, -2.48, -2.47], ["Al", -9.84, -2.46, -1.22], ["Al", -9.87, -4.89, 0.01], ["Al", -7.42, -12.31, -2.48], ["Al", -7.38, -13.57, -4.93], ["Al", -9.81, -0.02, 0.02], ["Al", -7.39, -17.24, 2.45], ["Al", -7.38, -18.48, 0.0], ["Al", -4.93, -9.86, -4.92], ["Al", -2.45, -7.39, -2.47], ["Al", -1.21, -9.88, -2.42], ["Al", -2.45, -7.38, 2.45], ["Al", -4.92, -9.85, 4.93], ["Al", -2.48, -7.41, 7.37], ["Al", -4.93, -4.93, -4.91], ["Al", -2.49, -2.48, -2.45], ["Al", -1.23, -4.89, -2.4], ["Al", -4.94, -4.92, 0.01], ["Al", -2.46, -2.47, 2.46], ["Al", -4.93, -4.95, 4.9], ["Al", -4.95, -0.01, 0.0], ["Al", -2.46, -7.42, -7.4], ["Al", -14.77, -14.79, 0.0], ["Al", -12.33, -12.33, 2.47], ["Al", -14.77, -9.86, -4.93], ["Al", -12.3, -7.4, -2.44], ["Al", -14.67, -7.4, -3.68], ["Al", -14.77, -9.85, 0.01], ["Al", -12.33, -7.41, 2.46], ["Al", -12.31, -6.17, 0.01], ["Al", -14.78, -9.87, 4.94], ["Al", -12.32, -7.41, 7.38], ["Al", -13.54, -9.87, 7.34], ["Al", -14.77, -4.95, -4.92], ["Al", -12.29, -12.3, 7.37], ["Al", -14.75, -4.92, 0.01], ["Al", -12.32, -12.33, -7.39], ["Al", -0.02, -4.93, 4.92], ["Al", -12.32, -12.34, -2.47], ["Al", -12.31, -17.25, 2.44], ["Mo", -7.41, -12.32, 2.45], ["Mo", -8.63, -14.8, 2.46], ["Mo", -6.15, -14.8, 2.47], ["Mo", -9.89, -12.33, 1.22], ["Mo", -9.86, -12.32, 3.7], ["Mo", -7.4, -11.07, -0.02], ["Mo", -7.42, -13.55, -0.02], ["Mo", -8.72, -9.85, -2.41], ["Mo", -9.86, -7.39, -3.7], ["Mo", -9.85, -7.37, -1.23], ["Mo", -7.4, -6.15, -4.93], ["Mo", -7.4, -8.62, -4.93], ["Mo", -9.87, -9.85, 0.03], ["Mo", -8.62, -9.84, 2.48], ["Mo", -6.16, -9.84, 2.47], ["Mo", -9.87, -7.37, 1.24], ["Mo", -9.88, -7.41, 3.71], ["Mo", -7.4, -6.17, 0.0], ["Mo", -7.39, -8.61, 0.0], ["Mo", -8.62, -9.89, 7.37], ["Mo", -6.15, -9.87, 7.38], ["Mo", -9.87, -7.41, 6.15], ["Mo", -9.86, -17.23, -1.23], ["Mo", -7.39, -6.23, 4.93], ["Mo", -7.4, -8.63, 4.93], ["Mo", -8.61, -4.93, -2.46], ["Mo", -6.15, -4.94, -2.46], ["Mo", -9.85, -12.34, 6.09], ["Mo", -7.39, -11.1, 4.94], ["Mo", -7.4, -13.57, 4.94], ["Mo", -7.37, -12.32, -7.36], ["Mo", -8.61, -4.93, 2.47], ["Mo", -6.16, -4.92, 2.47], ["Mo", -9.83, -2.47, 1.32], ["Mo", -9.84, -12.31, -6.15], ["Mo", -7.38, -1.3, 0.01], ["Mo", -7.39, -3.7, -0.01], ["Mo", -9.83, -14.78, -4.93], ["Mo", -8.64, -14.81, -2.48], ["Mo", -6.16, -14.81, -2.51], ["Mo", -9.86, -12.31, -3.69], ["Mo", -9.87, -12.35, -1.23], ["Mo", -7.41, -11.04, -4.9], ["Mo", -8.62, -9.84, -7.38], ["Mo", -6.16, -9.86, -7.38], ["Mo", -9.85, -17.24, 1.24], ["Mo", -9.87, -7.39, -6.15], ["Mo", -7.38, -15.95, 0.0], ["Mo", -4.93, -14.81, -0.02], ["Mo", -2.45, -12.33, 2.48], ["Mo", -3.69, -14.8, 2.48], ["Mo", -1.24, -14.8, 2.45], ["Mo", -4.92, -12.32, 1.21], ["Mo", -4.95, -12.32, 3.67], ["Mo", -2.46, -11.1, -0.01], ["Mo", -2.46, -13.55, -0.02], ["Mo", -3.7, -9.85, -2.47], ["Mo", -4.92, -7.41, -3.7], ["Mo", -4.9, -7.39, -1.22], ["Mo", -2.48, -6.17, -4.96], ["Mo", -2.48, -8.63, -4.94], ["Mo", -4.95, -9.83, -0.05], ["Mo", -3.69, -9.86, 2.47], ["Mo", -1.23, -9.85, 2.46], ["Mo", -4.91, -7.38, 1.23], ["Mo", -4.91, -7.4, 3.68], ["Mo", -2.48, -6.14, -0.02], ["Mo", -2.46, -8.63, -0.01], ["Mo", -3.7, -9.86, 7.39], ["Mo", -1.28, -9.86, 7.39], ["Mo", -4.94, -7.39, 6.15], ["Mo", -4.93, -17.27, -1.25], ["Mo", -2.47, -6.17, 4.92], ["Mo", -2.45, -8.63, 4.91], ["Mo", -3.75, -4.94, -2.46], ["Mo", -4.93, -12.32, 6.14], ["Mo", -4.94, -2.46, -1.23], ["Mo", -2.46, -11.1, 4.93], ["Mo", -2.46, -13.57, 4.97], ["Mo", -3.68, -4.92, 2.45], ["Mo", -1.24, -4.93, 2.45], ["Mo", -4.91, -2.45, 1.22], ["Mo", -4.92, -12.31, -6.17], ["Mo", -2.47, -1.22, 0.01], ["Mo", -2.45, -3.69, -0.01], ["Mo", -2.47, -12.29, -2.49], ["Mo", -3.7, -14.81, -2.49], ["Mo", -1.25, -14.8, -2.47], ["Mo", -4.95, -12.33, -3.71], ["Mo", -4.94, -12.32, -1.21], ["Mo", -2.47, -11.1, -4.92], ["Mo", -2.47, -13.57, -4.94], ["Mo", -3.69, -9.88, -7.39], ["Mo", -1.23, -9.87, -7.39], ["Mo", -4.92, -17.26, 1.24], ["Mo", -4.92, -7.4, -6.15], ["Mo", -2.45, -16.03, -0.01], ["Mo", -2.49, -18.5, 0.0], ["Mo", -13.55, -14.78, 2.47], ["Mo", -11.09, -14.79, 2.47], ["Mo", -14.78, -12.32, 1.24], ["Mo", -14.77, -12.33, 3.68], ["Mo", -12.34, -11.11, -0.01], ["Mo", -12.32, -13.58, 0.0], ["Mo", -13.48, -9.88, -2.45], ["Mo", -11.1, -9.86, -2.47], ["Mo", -14.76, -7.38, -1.16], ["Mo", -12.33, -6.17, -4.93], ["Mo", -12.33, -8.63, -4.94], ["Mo", -13.56, -9.87, 2.47], ["Mo", -11.09, -9.87, 2.48], ["Mo", -14.77, -7.38, 1.25], ["Mo", -14.78, -7.41, 3.71], ["Mo", -12.31, -8.7, 0.0], ["Mo", -11.02, -9.86, 7.41], ["Mo", -0.02, -7.41, 6.15], ["Mo", -0.02, -17.27, -1.25], ["Mo", -12.34, -6.16, 4.92], ["Mo", -12.31, -8.63, 4.93], ["Mo", -13.48, -4.93, -2.42], ["Mo", -11.09, -4.9, -2.47], ["Mo", -0.02, -12.34, 6.15], ["Mo", 0.0, -2.46, -1.22], ["Mo", -12.32, -11.1, 4.94], ["Mo", -12.33, -13.56, 4.94], ["Mo", -13.55, -4.92, 2.48], ["Mo", -11.09, -4.93, 2.47], ["Mo", 0.0, -2.48, 1.24], ["Mo", -0.01, -12.31, -6.17], ["Mo", -12.29, -1.23, -0.01], ["Mo", -12.33, -3.64, 0.0], ["Mo", -13.55, -14.8, -2.49], ["Mo", -11.1, -14.81, -2.47], ["Mo", -14.78, -12.32, -3.7], ["Mo", -14.78, -12.32, -1.24], ["Mo", -12.32, -11.11, -4.94], ["Mo", -12.33, -13.57, -4.93], ["Mo", -14.75, -9.87, 9.81], ["Mo", -13.55, -9.87, -7.38], ["Mo", -11.09, -9.87, -7.42], ["Mo", -0.01, -17.27, 1.22], ["Mo", -14.78, -7.42, -6.22], ["Mo", -12.34, -16.02, -0.01], ["Mo", -12.29, -18.47, -0.02]]}, "run_times": ["relaxations with the learned potential PET-MAD, and not DFT, 4 runs (192 atoms): 26 to 41 s each on 4 vCPUs (AMD EPYC, Intel Xeon).", "PBEsol relaxation, in VASP, 4 runs (192 atoms): 812 to 1,749 s each on 32 vCPUs (AMD EPYC, Intel Xeon).", "r²SCAN single point with optical matrix elements, in VASP, 6 runs (192 atoms): 1,149 to 2,596 s each on 32 vCPUs (AMD EPYC, Intel Xeon).", "PBEsol single point with optical matrix elements, in VASP, 6 runs (192 atoms): 1,198 to 1,604 s each on 32 vCPUs (AMD EPYC, Intel Xeon).", "LDA single point with optical matrix elements, in VASP, 6 runs (192 atoms): 914 to 1,975 s each on 32 vCPUs (AMD EPYC, Intel Xeon)."]}